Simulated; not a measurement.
{"material": "rutile TiO₂ with 1 Gd for Ti and 1 F for O in 16 formula units, in the lowest arrangement found, stress-free", "wanted": "its permittivity, soft modes and gap, as a capacitor's dielectric", "series": ["rutile TiO₂ with 1 M for Ti and 1 F for O in 16 formula units, in the lowest arrangement found, stress-free: M changes", "rutile TiO₂ with n times 1 Gd for Ti and 1 F for O, in the lowest arrangement found, stress-free: the share changes", "rutile TiO₂ with 1 Gd for Ti in 16 formula units, made neutral, in the lowest arrangement found, stress-free: what makes it neutral changes"], "method": "Plane-wave PAW DFT in VASP 6.6.1 (a patched build, r10), at 0 K and without spin, in a neutral periodic cell, Ti₁₅GdO₃₁F. It has a cutoff of 600 eV, mostly the GW potentials, a correction for Pulay stress, and 8 k-points, moved a quarter of a step off Γ. The 4f shell of Gd is held in the core. The learned potential PET-MAD relaxed all 8 distinct arrangements of the added and missing atoms. It then searched for distortions from 178 shaken starts, and PBEsol relaxed its lowest 6 minima and went on from the lowest. The arrangements had two searches, of which the second and longer favoured symmetric ones, and replaced the first only if PBEsol put it 3 meV per formula unit lower. Each functional relaxed the atoms and the lattice itself, and went on downhill wherever a vibration at Γ was unstable, alone or with a strain, whose stiffness was taken from the learned potential. So only distortions with this cell's period were tried. PBEsol then relaxed the cell again from each minimum of a later search that had been lower, though by under 3 meV per formula unit. Its lowest may have another arrangement of the atoms, and the other functionals went on from that one. Force constants are by central differences: along all 141 directions in PBEsol, and along the soft and polar ones (19 in r²SCAN+rVV10 and 23 in the LDA) in the others, with PBEsol's between the rest. Optical permittivities and Born charges are by perturbation theory, which VASP doesn't have for meta-GGAs. So each permittivity that is labelled r²SCAN+rVV10 has that functional's structure and forces, but PBEsol's optical part and Born charges on that structure. For fields of 1 MV/cm, the atoms are relaxed at fixed strain under the field's forces on their zero-field Born charges, with the symmetry that the field leaves. Gaps are on a finer mesh through Γ. A hybrid's is for the r²SCAN+rVV10 structure, as PBEsol's gap there plus the hybrid's change from it on a coarse mesh. The dielectric-dependent hybrid is PBE0 with its share of exact exchange set to 1 over PBEsol's mean optical permittivity there.", "definitions": "Permittivities are relative and at fixed strain, for one domain with classical ions at 0 K, and have no part from moving walls, hopping defects or carriers. a, b and c are the conventional axes of the ideal rutile structure, as this cell deforms them. Where it shears them, values along a, b and c are along the three perpendicular directions that lie nearest to them. A mean is a third of the trace. A numerical range is for every force constant being 0.1 eV/Å² stiffer or softer, and a permittivity is given as over a value where a direction that carries a dipole is too flat to resolve. The permittivity between two fields is the change in electric displacement over the change in field, each applied to the relaxed cell. An axis's soft mode is the lowest transverse vibration that gives at least a tenth of the ions' permittivity along it, or else the one that gives most. Where several give about a tenth, a slight change in the forces can change which that is. A negative frequency is an imaginary one. A polar distortion is one that allows a polarisation which the ions on their ideal sites wouldn't, and may be only a dopant's off-centring. Shifts are from the nearest ideal sites, less the anions' mean shift. Their polarisation has no part from the electrons, and includes that of the atoms that move around a dopant or vacancy, which isn't ferroelectricity. Space groups hold within 0.012 Å, and coordinations are Hoppe's effective ones. A cell's framework is the bonds of the cations on Ti's sites, up to 1.3 times each one's mean length. The cell counts as its phase while it keeps most of the ideal framework's bonds, gains few others, and keeps roughly its shape, so it may be tilted, distorted, or rebuilt around a dopant.", "known_errors": ["Against measurements, where the first method is judged by marks that were set beforehand. In these checks alone, a cell with any polar distortion counts as having a 1/ε of 0, since none of the measured crystals is ferroelectric.", "1/ε of rutile, anatase, SnO₂ and GeO₂ at room temperature, in r²SCAN+rVV10, PBEsol and the LDA: 7 values are off by a mean 27%, 31% and 21%, or with signs −23%, −31% and −19% (mark 20%). That misses.", "1/ε of rutile, titanates and BaZrO₃ under 50 K, in r²SCAN+rVV10, PBEsol and the LDA: 6 values are off by a mean 32%, 49% and 31%, or with signs −27%, −49% and −2.7% (mark 20%). That misses.", "1/ε between undoped oxides or their axes, in r²SCAN+rVV10, PBEsol and the LDA: 20 changes are off by 23%, 24% and 26% of their mean size (mark 50%); the sign is right in 20, 20 and 20 of 20 (mark 80%). That passes. Scored again afterwards, with each polar cell's own permittivity: 20 changes are off by 24%, 26% and 26% of their mean size; the sign is right in 20, 19 and 20 of 20.", "1/ε with doping or alloying, in rutile, perovskites and MgO, where Al in rutile has only a sign, in r²SCAN+rVV10, PBEsol and the LDA: 7 changes are off by 132%, 122% and 136% of their mean size (mark 50%); the sign is right in 8, 5 and 7 of 10 (mark 80%). That misses. Scored again afterwards, with each polar cell's own permittivity: 7 changes are off by 62%, 72% and 63% of their mean size; the sign is right in 8, 6 and 7 of 10.", "SrTiO₃'s permittivity between ±1 MV/cm at room temperature, from a fit that is probably extrapolated, and which of two directions in rutile a field lowers more, in r²SCAN+rVV10, PBEsol and the LDA: 1 value is off by 39%, 54% and 17%, or with signs 39%, 54% and 17% (mark 30%); the sign is right in 1, 1 and 1 of 1 (mark 100%). That misses.", "Undoped oxides' soft modes at room temperature, in r²SCAN+rVV10, PBEsol and the LDA: 11 values are off by a mean 17%, 27% and 15%, or with signs −14%, −27% and −9% (mark 15%). That misses.", "Undoped oxides' lattice constants at room temperature, in r²SCAN+rVV10, PBEsol and the LDA: 12 values are off by a mean 0.2%, 0.3% and 1.2%, or with signs −0.2%, −0.3% and −1.2% (mark 0.5%). That passes.", "Undoped oxides' optical permittivity, which for the first method is PBEsol's on its structure, in r²SCAN+rVV10, PBEsol and the LDA: 7 values are off by a mean 15%, 16% and 15%, or with signs 15%, 16% and 15% (mark 10%). That misses.", "Undoped oxides' gaps, mostly optical ones, in HSE06, the dielectric-dependent hybrid, r²SCAN+rVV10, PBEsol and the LDA: 18 values are off by a mean 8%, 6%, 29%, 42% and 40%, or with signs −2.6%, 3.0%, −29%, −42% and −40% (mark 10%); 11 changes are off by 38%, 20%, 38%, 48% and 43% of their mean size (mark 50%); the sign is right in 10, 11, 10, 9 and 10 of 11 (mark 80%). That passes.", "Undoped rutile TiO₂ is much too soft here. Its permittivity in r²SCAN+rVV10 is about 270 along a and 440 along c, against a measured 90 and 167 at room temperature, and 115 and 251 at 4 K (Samara and Peercy). So it probably turns polar too readily with strain or dopants. In PBEsol even the stress-free crystal distorts, by its vibration at (½, ½, ¼), which the real one doesn't.", "A ferroelectric cell's permittivity is that of one frozen domain. So a dopant or strain that makes it more polar can lower it here, and yet raise it at room temperature, by bringing the Curie point nearer. No such permittivity has a check against measurements.", "A finer k-mesh moved a soft mode's force constant by up to 0.1 eV/Å² in rutile, anatase and SrTiO₃, which is about 3% of a permittivity of 100, and 30% of one of 1,000. Equivalent axes can differ by as much. Four cases were repeated whole on finer meshes, which moved their gaps by under 1%.", "In the first 63 repeats in Quantum ESPRESSO, with other potentials, PBEsol's 1/ε differed by a median 3%. Soft crystals differed more: KTaO₃'s permittivity was about 330 here and 2,500 there, and BaO's 109 and 75.", "A doped cell is one arrangement, and not an average over them. So the arrangement, and the cell's shape, can decide the sign of a change, and of a trend with the share.", "The learned potential slightly favours polar forms. Of the first 135 cells that were searched again from another seed, two ended lower, by 1 and 4 meV per formula unit. "], "doubts": ["Some of these results are doubtful; see the notes after them."], "static_permittivity_along_a_b_c": {"r²SCAN+rVV10": [113, 113, 216], "PBEsol": [143, 138, 260], "LDA": [105, 108, 227]}, "mean_static_permittivity": {"r²SCAN+rVV10": 147, "PBEsol": 181, "LDA": 146}, "principal_static_permittivities": {"r²SCAN+rVV10": [53.2, 172, 216], "PBEsol": [51.3, 230, 260], "LDA": [79.1, 133, 227]}, "optical_permittivity_along_a_b_c": {"PBEsol on the r²SCAN+rVV10 structure": [6.69, 6.76, 7.84], "PBEsol": [6.6, 6.67, 7.79], "LDA": [6.86, 6.92, 7.94]}, "along c (the most polarisable axis in PBEsol)": {"static_permittivity's_numerical_range": {"r²SCAN+rVV10": [199, 239], "PBEsol": [235, 294], "LDA": [209, 250]}, "permittivity_between_fields_of_±1_MV_per_cm": {"r²SCAN+rVV10": 205, "PBEsol": 252, "LDA": 218}, "polarisation_gained_in_each_field_uC_per_cm2": {"r²SCAN+rVV10": [18.05, 18.05], "PBEsol": [22.24, 22.24], "LDA": [19.19, 19.19]}, "energy_stored_in_each_field_J_per_cm3": {"r²SCAN+rVV10": [8.88, 8.88], "PBEsol": [10.9, 10.9], "LDA": [9.31, 9.31]}}, "soft_mode_along_a_b_c_per_cm": {"r²SCAN+rVV10": [83, 83, 65], "PBEsol": [53, 53, 61], "LDA": [96, 155, 66]}, "its_share_of_the_ions'_permittivity": {"r²SCAN+rVV10": [0.16, 0.14, 0.39], "PBEsol": [0.18, 0.15, 0.42], "LDA": [0.16, 0.19, 0.41]}, "the_cell's_lowest_and_highest_optical_vibration_per_cm": {"PBEsol": [53, 811]}, "gap_eV": {"r²SCAN+rVV10": 2.31, "PBEsol": 1.96, "LDA": 1.89, "HSE06": 3.49, "dielectric-dependent hybrid": 3.22}, "dielectric-dependent_hybrid's_share_of_exact_exchange": 0.141, "space_group": {"r²SCAN+rVV10": "Cm, with a polar distortion", "PBEsol": "Cm, with a polar distortion", "LDA": "Cm, with a polar distortion"}, "a_b_c_A": {"r²SCAN+rVV10": [4.611, 4.613, 3.004], "PBEsol": [4.619, 4.623, 2.993], "LDA": [4.569, 4.569, 2.973]}, "angles_deg": {"r²SCAN+rVV10": [90.0, 90.0, 91.1], "PBEsol": [90.0, 90.0, 91.3], "LDA": [90.0, 90.0, 90.9]}, "volume_per_formula_unit_A3": {"r²SCAN+rVV10": 31.94, "PBEsol": 31.95, "LDA": 31.02}, "mean_polar_shift_of_Ti_along_a_b_c_A": {"r²SCAN+rVV10": [0.033, -0.018, 0.0], "PBEsol": [0.036, -0.024, 0.0], "LDA": [0.025, -0.008, 0.0]}, "polarisation_of_the_ions'_shifts_by_formal_charges_uC_per_cm2": {"r²SCAN+rVV10": 8.6, "PBEsol": 9.5, "LDA": 7.7}, "what_explains_them_in_r²SCAN+rVV10": {"by_element": {"Ti": {"mean_bond_A": 1.948, "shortest_bond_A": 1.788, "coordination": 5.7, "largest_shift_A": 0.24, "mean_PBEsol_born_charge_along_a_b_c_e": [5.89, 5.94, 7.08]}, "Gd": {"mean_bond_A": 2.21, "shortest_bond_A": 2.163, "coordination": 5.9, "largest_shift_A": 0.35, "mean_PBEsol_born_charge_along_a_b_c_e": [3.86, 4.26, 5.2]}, "O": {"largest_shift_A": 0.41, "mean_PBEsol_born_charge_along_a_b_c_e": [-2.92, -2.96, -3.53]}, "F": {"largest_shift_A": 0.13, "mean_PBEsol_born_charge_along_a_b_c_e": [-1.69, -1.47, -1.98]}}, "framework's_bonds": {"ideal": 96, "lost": 0, "new": 0}, "valence_edge": {"over_the_mean_potential_at_the_oxygen_cores_eV": 122.71, "elements'_shares": {"O": 0.98}}, "conduction_edge": {"over_the_mean_potential_at_the_oxygen_cores_eV": 125.02, "elements'_shares": {"Ti": 0.96}}}, "changes": {"from": "rutile TiO₂, stress-free", "1000 over the mean static permittivity": {"r²SCAN+rVV10": 3.7, "PBEsol": 3.4, "LDA": 2.7, "methods_agree_on_the_sign": "yes"}, "the permittivity between fields of ±1 MV/cm along the most polarisable axis": {"r²SCAN+rVV10": -99.0, "PBEsol": -163.0, "LDA": -54.0, "methods_agree_on_the_sign": "yes"}, "the gap, in eV": {"r²SCAN+rVV10": 0.1, "PBEsol": 0.09, "LDA": 0.05, "HSE06": 0.09, "dielectric-dependent hybrid": 0.22, "methods_agree_on_the_sign": "yes"}}, "r²SCAN+rVV10_structure": {"cell_A": [[4.565, 4.568, 6.008], [4.565, 4.568, -6.008], [-4.655, 4.658, -6.008]], "fractional_positions": {"Ti": "0.1144 0.3818 0.9814; 0.9938 0.9980 0.9881; 0.3621 0.1332 0.9789; 0.1293 0.8659 0.5214; 0.0001 0.5137 0.4861; 0.2498 0.2640 0.4861; 0.6373 0.3579 0.5214; 0.4939 0.0145 0.4864; 0.8809 0.1367 0.4942; 0.2361 0.7557 0.9881; 0.6133 0.8829 0.9814; 0.5035 0.4901 0.0333; 0.8600 0.6297 0.9803; 0.7734 0.2202 0.0333; 0.7509 0.7575 0.4864", "Gd": "0.3976 0.6545 0.4930", "O": "0.0965 0.1026 0.5017; 0.2271 0.2807 0.6964; 0.4780 0.0322 0.7001; 0.0324 0.4762 0.3062; 0.0880 0.6012 0.9918; 0.2789 0.2293 0.3035; 0.1469 0.1540 0.9946; 0.3534 0.3385 0.0096; 0.5981 0.0938 0.0096; 0.0228 0.9755 0.7973; 0.2791 0.7117 0.8140; 0.1436 0.6609 0.5042; 0.3299 0.8850 0.5090; 0.2060 0.7872 0.1688; 0.4152 0.3894 0.5042; 0.6440 0.5709 0.5090; 0.7757 0.2151 0.8140; 0.4680 0.5253 0.1986; 0.6563 0.1466 0.5001; 0.8542 0.3449 0.5017; 0.7242 0.2763 0.1980; 0.9739 0.0194 0.1986; 0.7086 0.7651 0.6934; 0.9824 0.5278 0.7001; 0.5153 0.9506 0.3146; 0.3985 0.9023 0.9946; 0.7829 0.7253 0.3035; 0.6490 0.6489 0.0022; 0.8430 0.8462 0.9918; 0.9011 0.3968 0.0022; 0.8967 0.9061 0.5001", "F": "0.5344 0.4581 0.8263"}}, "notes_on_the_results": {"doubts": ["In r²SCAN+rVV10, PBEsol and the LDA the cell is polar, so its permittivity may be a frozen ferroelectric's, and far from that at room temperature."]}, "run_times": ["a search with the learned potential PET-MAD, 3 runs (48 atoms): 199 to 261 s each on 16 vCPUs (AMD EPYC).", "a search with the learned potential PET-MAD, 3 runs (48 atoms): 302 to 402 s each on 32 vCPUs (AMD EPYC, Intel Xeon).", "PBEsol relaxation in VASP, 21 runs (48 atoms): 132 to 1,279 s each on 32 vCPUs (AMD EPYC, Intel Xeon).", "PBEsol forces on displaced atoms in VASP, 33 runs (48 atoms): 1,116 to 4,494 s each on 32 vCPUs (AMD EPYC, Intel Xeon).", "r²SCAN+rVV10 relaxation in VASP, 6 runs (48 atoms): 584 to 1,911 s each on 32 vCPUs (AMD EPYC, Intel Xeon).", "PBEsol permittivity and Born charges by perturbation theory in VASP, 5 runs (48 atoms): 1,983 to 7,837 s each on 32 vCPUs (AMD EPYC).", "r²SCAN+rVV10 forces on displaced atoms in VASP, 21 runs (48 atoms): 810 to 1,894 s each on 32 vCPUs (AMD EPYC, Intel Xeon).", "r²SCAN+rVV10 relaxation under constant forces in VASP, 6 runs (48 atoms): 1,758 to 3,534 s each on 32 vCPUs (AMD EPYC, Intel Xeon).", "PBEsol relaxation under constant forces in VASP, 3 runs (48 atoms): 900 to 1,218 s each on 32 vCPUs (AMD EPYC, Intel Xeon).", "LDA relaxation in VASP, 6 runs (48 atoms): 245 to 1,280 s each on 32 vCPUs (AMD EPYC, Intel Xeon).", "LDA forces on displaced atoms in VASP, 16 runs (48 atoms): 274 to 2,235 s each on 32 vCPUs (AMD EPYC, Intel Xeon).", "LDA permittivity and Born charges by perturbation theory in VASP, 2 runs (48 atoms): 2,715 to 3,538 s each on 32 vCPUs (AMD EPYC, Intel Xeon).", "LDA relaxation under constant forces in VASP, 3 runs (48 atoms): 1,009 to 1,253 s each on 32 vCPUs (AMD EPYC, Intel Xeon).", "r²SCAN+rVV10 levels on a fine mesh in VASP (48 atoms): 1,012 s on 32 vCPUs (Intel Xeon).", "PBEsol levels on a fine mesh in VASP, 4 runs (48 atoms): 660 to 1,022 s each on 32 vCPUs (AMD EPYC, Intel Xeon).", "LDA levels on a fine mesh in VASP (48 atoms): 881 s on 32 vCPUs (AMD EPYC).", "HSE06 single point in VASP, 3 runs (48 atoms): 1,787 to 2,342 s each on 32 vCPUs (AMD EPYC).", "dielectric-dependent hybrid single point in VASP (48 atoms): 1,582 s on 32 vCPUs (Intel Xeon)."]}